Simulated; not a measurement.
{"material": "Mg on 4H-SiC(0001)", "family": "contacts to silicon carbide", "design": {"semiconductor": "4H-SiC", "face": "(0001)", "contact": "Mg"}, "name": "Mg on 4H-SiC(0001)", "semiconductor": "4H-SiC", "semiconductor_face": "(0001)", "contact": "Mg", "contact_structure": "hcp", "contact_space_group": "P6_3/mmc", "spin": "none, so any magnetic order is left out", "terminating_element": null, "segregated_element": null, "method": "Periodic cells of alternating semiconductor and contact, each with two interfaces and its own orientation of the contact, which takes the strain. The learned potential PET-MAD chose each cell's endings and arrangement. Our DFT code then relaxed all but the semiconductor's middle in r²SCAN (PAW, 480 eV). A barrier joins r²SCAN's Fermi level to the bulk's HSE06 band edges through the electrostatic potential in that middle, with spin–orbit coupling in the valence edge. It is the named face's, and the interface energy is the mean of that face's and the opposite one's. The interface energy is against the bulk semiconductor and the strained contact, whose strain energy is the learned potential's, at the chemical potentials given, which are in the middle of any range that is left free, and against the pure element for any added atoms. That with no reservoir has each cell at the potentials that favour it least, of those that the two crystals allow. A relaxation has settled once its forces are under 0.12 eV/Å and the next step promises under 0.03 eV, or once they are under 0.35 eV/Å and two steps have gained under 0.03 eV.", "check_against_measurements": {"summary": "This method failed its comparison with measurements on such contacts. Against 8 published barriers of cleanly laid or reacted contacts on bare 6H-SiC, it was 0.39 eV off (root mean square), and 0.18 eV too high on average. Seven more, on oxygen-covered 3C-SiC, were 0.71 eV too low. Over all 15, the difference between two contacts was 0.51 eV off, which is worse than the 0.41 eV of predicting none, and had the right sign in only 12 of 23 pairs that differ by 0.2 eV or more. Most compounds, and interface energies, are unchecked. The calculated gaps are 0.11 to 0.14 eV under the measured ones in Hara's thesis (Kyoto University). So these values are this method's, and aren't known to be a real contact's.", "properties": {}}, "notes": ["on this polar face the barrier is rough, as the potential's slope in the semiconductor's middle is followed in a straight line to the face", "every interface is clean and at 0 K; the search lets the outer 3 to 4 Å of each crystal mix, which for a reactive metal can take up most or all of the contact, as that may be only 11 Å thick", "the search is short and can miss the lowest arrangement, and the barriers have no image lowering or band bending", "the k-mesh is shifted to leave out the zone's centre, so states at a band's very edge aren't sampled; a negative barrier means that the Fermi level lies in the band, and its size is rough", "VASP supplied the band edges' small steps from the k-mesh to the true extrema, and the spin–orbit shift", "the search could add or remove outer atoms, so the element that meets the contact needn't be the one that usually ends this face"], "electron_barrier_eV": 1.01, "hole_barrier_eV": 2.13, "hse06_band_gap_eV": 3.14, "interface_energy_J_per_m2": 1.11, "interface_energy_with_no_reservoir_J_per_m2": 1.11, "values_are": "means over the cells", "cells_without_a_result": 0, "barrier_standard_error_eV": 0.16, "barrier_standard_error_is": "from the 0.27 eV by which such a contact's cells usually scatter", "chemical_potentials_against_the_elements_eV": {"Si": -0.36, "C": -0.36, "Mg": 0.0}, "cells": [{"contact_face": "(10-10)", "contact_strains_percent": [3.4, -3.3], "area_angstrom2": 32.8, "formula": "C36Mg20Si36", "electron_barrier_eV": 0.95, "hole_barrier_eV": 2.19, "interface_energy_J_per_m2": 1.08, "rough_electron_barrier_at_the_opposite_face_eV": 0.98, "k_mesh": [6, 6, 1], "largest_force_eV_per_angstrom": 0.056, "relaxation_settled": true, "thickest_mixed_layer_angstrom": 0.0, "contact_atoms": 20, "contact_atoms_over_3.6_angstrom_from_the_semiconductors": 12, "structure_from_the_learned_potential": {"lattice_angstrom": [[6.152, 0.0, 0.0], [-3.076, 5.327, 0.0], [-3.078, 1.774, 35.186]], "species": ["Mg", "Mg", "Mg", "Mg", "Mg", "Mg", "C", "C", "C", "C", "Si", "Si", "Si", "Si", "C", "C", "C", "C", "Si", "Si", "Si", "Si", "C", "C", "C", "C", "Si", "Si", "Si", "Si", "C", "C", "C", "C", "Si", "Si", "Si", "Si", "C", "C", "C", "C", "Si", "Si", "Si", "Si", "C", "C", "C", "C", "Si", "Si", "Si", "Si", "C", "C", "C", "C", "Si", "Si", "Si", "Si", "C", "C", "C", "C", "Si", "Si", "Si", "Si", "C", "C", "C", "C", "Si", "Si", "Si", "Si", "Mg", "Mg", "Mg", "Mg", "Mg", "Mg", "Mg", "Mg", "Mg", "Mg", "Mg", "Mg", "Mg", "Mg"], "cartesian_positions_angstrom": [[-1.539, 4.431, -14.634], [-0.001, 1.767, -14.634], [3.081, 3.549, -12.044], [4.619, 0.886, -12.044], [0.005, 3.549, -12.044], [1.543, 0.886, -12.044], [4.613, 2.661, -10.436], [3.075, 5.325, -10.435], [1.537, 2.661, -10.435], [-0.001, 5.325, -10.435], [3.076, 1.774, -9.752], [1.538, 4.437, -9.752], [-0.001, 1.773, -9.752], [-1.538, 4.437, -9.752], [3.075, 1.774, -7.878], [1.538, 4.438, -7.878], [-0.0, 1.774, -7.879], [-1.539, 4.438, -7.879], [1.538, 0.887, -7.236], [-0.0, 3.55, -7.237], [4.614, 0.886, -7.235], [3.076, 3.55, -7.235], [0.0, 3.551, -5.352], [1.538, 0.887, -5.351], [3.075, 3.551, -5.351], [4.613, 0.887, -5.351], [1.538, 4.439, -4.72], [3.076, 1.775, -4.72], [-1.538, 4.438, -4.72], [-0.0, 1.775, -4.72], [1.538, 4.44, -2.836], [3.076, 1.776, -2.836], [-1.538, 4.44, -2.836], [0.0, 1.776, -2.836], [0.0, 0.0, -2.205], [-1.538, 2.664, -2.205], [3.076, 0.0, -2.205], [1.538, 2.664, -2.205], [0.0, 0.0, -0.312], [-1.538, 2.664, -0.312], [3.076, 0.0, -0.312], [1.538, 2.664, -0.312], [1.538, 4.44, 0.312], [3.076, 1.776, 0.312], [-1.538, 4.44, 0.312], [0.0, 1.776, 0.312], [1.538, 4.44, 2.199], [3.076, 1.776, 2.199], [-1.538, 4.44, 2.199], [0.0, 1.776, 2.199], [0.0, 3.552, 2.83], [1.538, 0.888, 2.83], [3.076, 3.552, 2.83], [4.614, 0.888, 2.83], [0.001, 3.554, 4.73], [1.539, 0.89, 4.73], [3.077, 3.554, 4.729], [4.615, 0.89, 4.73], [1.539, 4.441, 5.346], [3.077, 1.778, 5.346], [-1.537, 4.441, 5.347], [0.001, 1.778, 5.347], [0.0, 1.777, 7.247], [-1.538, 4.441, 7.247], [1.538, 4.44, 7.247], [3.075, 1.777, 7.247], [-1.538, 2.665, 7.866], [-3.076, 5.329, 7.866], [1.538, 2.665, 7.864], [0.0, 5.329, 7.864], [-1.54, 2.665, 9.778], [-3.078, 5.327, 9.777], [1.537, 2.664, 9.776], [-0.0, 5.328, 9.776], [3.075, 1.776, 10.428], [1.537, 4.439, 10.428], [-1.538, 4.44, 10.427], [-0.001, 1.776, 10.427], [1.542, 2.66, 12.643], [0.004, 5.324, 12.643], [-3.072, 5.324, 12.643], [-1.534, 2.66, 12.643], [3.071, 1.767, 15.282], [1.534, 4.431, 15.282], [-0.004, 1.767, 15.282], [-1.542, 4.431, 15.282], [3.074, -0.011, 17.924], [1.537, 2.653, 17.924], [-1.539, 2.653, 17.924], [-0.001, -0.011, 17.924], [1.535, 0.878, 20.552], [-0.003, 3.541, 20.552]]}, "structure_relaxed_in_r2scan": {"lattice_angstrom": [[6.152, 0.0, 0.0], [-3.076, 5.327, 0.0], [-3.094, 1.778, 35.12]], "species": ["Mg", "Mg", "Mg", "Mg", "Mg", "Mg", "C", "C", "C", "C", "Si", "Si", "Si", "Si", "C", "C", "C", "C", "Si", "Si", "Si", "Si", "C", "C", "C", "C", "Si", "Si", "Si", "Si", "C", "C", "C", "C", "Si", "Si", "Si", "Si", "C", "C", "C", "C", "Si", "Si", "Si", "Si", "C", "C", "C", "C", "Si", "Si", "Si", "Si", "C", "C", "C", "C", "Si", "Si", "Si", "Si", "C", "C", "C", "C", "Si", "Si", "Si", "Si", "C", "C", "C", "C", "Si", "Si", "Si", "Si", "Mg", "Mg", "Mg", "Mg", "Mg", "Mg", "Mg", "Mg", "Mg", "Mg", "Mg", "Mg", "Mg", "Mg"], "cartesian_positions_angstrom": [[-1.537, 4.437, -14.608], [0.001, 1.774, -14.608], [3.072, 3.552, -12.051], [4.61, 0.889, -12.051], [-0.004, 3.552, -12.051], [1.534, 0.889, -12.051], [4.613, 2.664, -10.428], [3.075, 5.327, -10.429], [1.537, 2.664, -10.428], [-0.001, 5.327, -10.428], [3.075, 1.776, -9.762], [1.537, 4.439, -9.762], [-0.001, 1.775, -9.762], [-1.539, 4.44, -9.762], [3.075, 1.776, -7.874], [1.537, 4.439, -7.875], [-0.0, 1.776, -7.875], [-1.538, 4.439, -7.875], [1.538, 0.887, -7.243], [-0.0, 3.551, -7.242], [4.614, 0.888, -7.243], [3.076, 3.551, -7.243], [0.0, 3.551, -5.348], [1.538, 0.888, -5.349], [3.076, 3.551, -5.349], [4.614, 0.888, -5.349], [1.538, 4.439, -4.724], [3.076, 1.775, -4.724], [-1.538, 4.44, -4.724], [0.0, 1.775, -4.724], [1.538, 4.44, -2.836], [3.076, 1.776, -2.836], [-1.538, 4.44, -2.836], [0.0, 1.776, -2.836], [0.0, 0.0, -2.205], [-1.538, 2.664, -2.205], [3.076, 0.0, -2.205], [1.538, 2.664, -2.205], [0.0, 0.0, -0.312], [-1.538, 2.664, -0.312], [3.076, 0.0, -0.312], [1.538, 2.664, -0.312], [1.538, 4.44, 0.312], [3.076, 1.776, 0.312], [-1.538, 4.44, 0.312], [0.0, 1.776, 0.312], [1.538, 4.44, 2.199], [3.076, 1.776, 2.199], [-1.538, 4.44, 2.199], [0.0, 1.776, 2.199], [0.0, 3.552, 2.83], [1.538, 0.888, 2.83], [3.076, 3.552, 2.83], [4.614, 0.888, 2.83], [0.002, 3.551, 4.726], [1.539, 0.887, 4.726], [3.077, 3.551, 4.726], [4.615, 0.887, 4.726], [1.54, 4.439, 5.348], [3.078, 1.775, 5.348], [-1.536, 4.439, 5.348], [0.002, 1.775, 5.348], [0.003, 1.774, 7.241], [-1.534, 4.438, 7.241], [1.541, 4.438, 7.241], [3.079, 1.774, 7.241], [-1.534, 2.662, 7.867], [-3.072, 5.325, 7.867], [1.542, 2.662, 7.867], [0.004, 5.325, 7.867], [-1.533, 2.661, 9.77], [-3.071, 5.324, 9.77], [1.543, 2.661, 9.77], [0.005, 5.324, 9.77], [3.08, 1.773, 10.416], [1.543, 4.437, 10.416], [-1.533, 4.437, 10.416], [0.005, 1.773, 10.416], [1.514, 2.674, 12.722], [-0.023, 5.337, 12.722], [-3.099, 5.337, 12.722], [-1.561, 2.673, 12.722], [3.052, 1.781, 15.306], [1.514, 4.445, 15.306], [-0.024, 1.781, 15.306], [-1.562, 4.445, 15.306], [3.054, 0.003, 17.906], [1.516, 2.666, 17.906], [-1.56, 2.666, 17.906], [-0.022, 0.003, 17.906], [1.521, 0.888, 20.513], [-0.017, 3.551, 20.513]]}}, {"contact_face": "(0001)", "contact_strains_percent": [-3.3, -3.3], "area_angstrom2": 24.6, "formula": "C27Mg18Si27", "electron_barrier_eV": 0.99, "hole_barrier_eV": 2.14, "interface_energy_J_per_m2": 1.04, "rough_electron_barrier_at_the_opposite_face_eV": 1.01, "k_mesh": [6, 6, 1], "largest_force_eV_per_angstrom": 0.059, "relaxation_settled": true, "thickest_mixed_layer_angstrom": 0.0, "contact_atoms": 18, "contact_atoms_over_3.6_angstrom_from_the_semiconductors": 12, "structure_from_the_learned_potential": {"lattice_angstrom": [[0.0, 5.327, 0.0], [-4.614, -2.664, 0.0], [1.532, 0.886, 37.8]], "species": ["Mg", "Mg", "Mg", "Mg", "Mg", "Mg", "C", "C", "C", "Si", "Si", "Si", "C", "C", "C", "Si", "Si", "Si", "C", "C", "C", "Si", "Si", "Si", "C", "C", "C", "Si", "Si", "Si", "C", "C", "C", "Si", "Si", "Si", "C", "C", "C", "Si", "Si", "Si", "C", "C", "C", "Si", "Si", "Si", "C", "C", "C", "Si", "Si", "Si", "C", "C", "C", "Si", "Si", "Si", "Mg", "Mg", "Mg", "Mg", "Mg", "Mg", "Mg", "Mg", "Mg", "Mg", "Mg", "Mg"], "cartesian_positions_angstrom": [[-1.54, 4.431, -14.632], [-3.078, 1.767, -14.632], [-4.616, -0.896, -14.632], [-3.072, -1.778, -12.045], [-4.61, 0.885, -12.045], [-1.534, 0.885, -12.045], [-3.078, -0.003, -10.439], [-1.54, 2.661, -10.439], [-4.616, 2.661, -10.439], [-1.539, 4.437, -9.756], [-4.615, -0.89, -9.756], [-3.077, 1.773, -9.756], [-4.615, -0.89, -7.882], [-1.539, 4.437, -7.882], [-3.077, 1.774, -7.882], [-3.077, 3.55, -7.238], [-1.539, 0.886, -7.238], [-4.614, 0.886, -7.238], [-1.538, 0.887, -5.353], [-3.075, -1.776, -5.353], [-4.613, 0.887, -5.353], [-4.614, -0.889, -4.722], [-1.537, 4.438, -4.722], [-3.075, 1.775, -4.722], [-4.614, -0.888, -2.836], [-1.538, 4.44, -2.836], [-3.076, 1.776, -2.836], [-3.076, 0.0, -2.205], [0.0, 0.0, -2.205], [-1.538, 2.664, -2.205], [-3.076, 0.0, -0.312], [0.0, 0.0, -0.312], [-1.538, 2.664, -0.312], [-4.614, -0.888, 0.312], [-1.538, 4.44, 0.312], [-3.076, 1.776, 0.312], [-4.614, -0.888, 2.199], [-1.538, 4.44, 2.199], [-3.076, 1.776, 2.199], [-1.538, 0.888, 2.83], [-3.076, -1.776, 2.83], [-4.614, 0.888, 2.83], [-1.537, 0.889, 4.73], [-3.075, -1.774, 4.73], [-4.614, 0.89, 4.73], [-4.613, -0.886, 5.347], [-1.538, 4.441, 5.348], [-3.075, 1.777, 5.346], [-3.075, 1.777, 7.247], [-4.613, -0.887, 7.247], [-1.537, 4.441, 7.249], [-4.612, 2.665, 7.865], [-3.075, 0.002, 7.865], [-1.537, 2.665, 7.865], [-4.615, 2.664, 9.776], [-3.077, 0.001, 9.776], [-1.538, 2.665, 9.776], [-3.076, 1.777, 10.426], [-4.614, -0.887, 10.426], [-1.538, 4.44, 10.426], [-4.609, 2.66, 12.641], [-1.533, 2.66, 12.641], [-3.071, -0.003, 12.641], [-4.618, -0.896, 15.281], [-1.542, 4.431, 15.281], [-3.08, 1.767, 15.281], [-3.08, -0.009, 17.92], [-0.004, 5.318, 17.92], [-1.542, 2.654, 17.92], [-0.005, 1.765, 20.55], [-1.543, 4.429, 20.55], [-3.081, 1.765, 20.55]]}, "structure_relaxed_in_r2scan": {"lattice_angstrom": [[0.0, 5.327, 0.0], [-4.614, -2.664, 0.0], [1.533, 0.88, 37.76]], "species": ["Mg", "Mg", "Mg", "Mg", "Mg", "Mg", "C", "C", "C", "Si", "Si", "Si", "C", "C", "C", "Si", "Si", "Si", "C", "C", "C", "Si", "Si", "Si", "C", "C", "C", "Si", "Si", "Si", "C", "C", "C", "Si", "Si", "Si", "C", "C", "C", "Si", "Si", "Si", "C", "C", "C", "Si", "Si", "Si", "C", "C", "C", "Si", "Si", "Si", "C", "C", "C", "Si", "Si", "Si", "Mg", "Mg", "Mg", "Mg", "Mg", "Mg", "Mg", "Mg", "Mg", "Mg", "Mg", "Mg"], "cartesian_positions_angstrom": [[-1.533, 4.434, -14.624], [-3.071, 1.77, -14.624], [-4.608, -0.893, -14.624], [-3.07, -1.781, -12.054], [-4.608, 0.883, -12.055], [-1.532, 0.883, -12.054], [-3.076, -0.001, -10.429], [-1.537, 2.663, -10.429], [-4.613, 2.662, -10.429], [-1.537, 4.438, -9.763], [-4.613, -0.889, -9.763], [-3.075, 1.775, -9.763], [-4.614, -0.889, -7.876], [-1.537, 4.439, -7.876], [-3.076, 1.775, -7.876], [-3.076, 3.551, -7.244], [-1.538, 0.887, -7.244], [-4.613, 0.887, -7.243], [-1.538, 0.888, -5.35], [-3.076, -1.776, -5.35], [-4.614, 0.888, -5.35], [-4.614, -0.888, -4.724], [-1.538, 4.439, -4.724], [-3.076, 1.776, -4.724], [-4.614, -0.888, -2.836], [-1.538, 4.44, -2.836], [-3.076, 1.776, -2.836], [-3.076, 0.0, -2.205], [0.0, 0.0, -2.205], [-1.538, 2.664, -2.205], [-3.076, 0.0, -0.312], [0.0, 0.0, -0.312], [-1.538, 2.664, -0.312], [-4.614, -0.888, 0.312], [-1.538, 4.44, 0.312], [-3.076, 1.776, 0.312], [-4.614, -0.888, 2.199], [-1.538, 4.44, 2.199], [-3.076, 1.776, 2.199], [-1.538, 0.888, 2.83], [-3.076, -1.776, 2.83], [-4.614, 0.888, 2.83], [-1.54, 0.889, 4.724], [-3.078, -1.774, 4.725], [-4.615, 0.889, 4.724], [-4.616, -0.886, 5.347], [-1.54, 4.441, 5.347], [-3.078, 1.777, 5.346], [-3.079, 1.778, 7.238], [-4.617, -0.886, 7.239], [-1.541, 4.442, 7.239], [-4.617, 2.666, 7.865], [-3.079, 0.003, 7.865], [-1.541, 2.666, 7.865], [-4.615, 2.665, 9.768], [-3.077, 0.002, 9.768], [-1.539, 2.665, 9.768], [-3.076, 1.777, 10.415], [-4.614, -0.887, 10.415], [-1.538, 4.44, 10.415], [-4.613, 2.658, 12.735], [-1.537, 2.658, 12.735], [-3.075, -0.005, 12.735], [-4.592, -0.91, 15.346], [-1.517, 4.417, 15.346], [-3.054, 1.753, 15.346], [-3.074, -0.013, 17.938], [0.002, 5.314, 17.938], [-1.536, 2.65, 17.938], [0.01, 1.757, 20.546], [-1.528, 4.421, 20.546], [-3.066, 1.757, 20.546]]}}, {"contact_face": "(0001)", "contact_strains_percent": [-3.3, -3.3], "area_angstrom2": 57.4, "formula": "C63Mg49Si63", "electron_barrier_eV": 1.08, "hole_barrier_eV": 2.05, "interface_energy_J_per_m2": 1.22, "rough_electron_barrier_at_the_opposite_face_eV": 0.84, "k_mesh": [4, 4, 1], "largest_force_eV_per_angstrom": 0.077, "relaxation_settled": true, "thickest_mixed_layer_angstrom": 0.0, "contact_atoms": 49, "contact_atoms_over_3.6_angstrom_from_the_semiconductors": 35, "structure_from_the_learned_potential": {"lattice_angstrom": [[-1.538, 7.991, 0.0], [-6.152, -5.327, 0.0], [1.088, -2.899, 40.715]], "species": ["Mg", "Mg", "Mg", "Mg", "Mg", "Mg", "Mg", "Mg", "Mg", "Mg", "Mg", "Mg", "Mg", "Mg", "C", "C", "C", "C", "C", "C", "C", "Si", "Si", "Si", "Si", "Si", "Si", "Si", "C", "C", "C", "C", "C", "C", "C", "Si", "Si", "Si", "Si", "Si", "Si", "Si", "C", "C", "C", "C", "C", "C", "C", "Si", "Si", "Si", "Si", "Si", "Si", "Si", "C", "C", "C", "C", "C", "C", "C", "Si", "Si", "Si", "Si", "Si", "Si", "Si", "C", "C", "C", "C", "C", "C", "C", "Si", "Si", "Si", "Si", "Si", "Si", "Si", "C", "C", "C", "C", "C", "C", "C", "Si", "Si", "Si", "Si", "Si", "Si", "Si", "C", "C", "C", "C", "C", "C", "C", "Si", "Si", "Si", "Si", "Si", "Si", "Si", "C", "C", "C", "C", "C", "C", "C", "Si", "Si", "Si", "Si", "Si", "Si", "Si", "C", "C", "C", "C", "C", "C", "C", "Si", "Si", "Si", "Si", "Si", "Si", "Si", "Mg", "Mg", "Mg", "Mg", "Mg", "Mg", "Mg", "Mg", "Mg", "Mg", "Mg", "Mg", "Mg", "Mg", "Mg", "Mg", "Mg", "Mg", "Mg", "Mg", "Mg", "Mg", "Mg", "Mg", "Mg", "Mg", "Mg", "Mg", "Mg", "Mg", "Mg", "Mg", "Mg", "Mg", "Mg"], "cartesian_positions_angstrom": [[-1.827, 5.594, -14.812], [-5.448, -1.506, -14.788], [-5.162, 1.557, -14.779], [-2.19, 2.604, -14.713], [-6.0, -4.61, -14.705], [-2.676, -0.374, -14.695], [-4.653, 4.531, -14.68], [-1.536, 0.893, -12.062], [-6.116, 3.557, -12.06], [-3.08, -1.802, -12.057], [-3.107, 3.577, -12.055], [-4.579, 0.834, -12.032], [-1.507, 6.263, -12.023], [-6.203, -1.795, -12.016], [-7.689, 2.662, -10.438], [-6.153, -0.003, -10.438], [-3.078, 5.328, -10.438], [-4.619, -2.668, -10.437], [-4.613, 2.661, -10.438], [-3.078, -0.005, -10.438], [-1.542, 2.661, -10.437], [-3.076, 1.774, -9.755], [-1.541, -0.889, -9.755], [-6.153, -3.558, -9.754], [-4.616, 4.437, -9.752], [-6.149, 1.776, -9.753], [-4.614, -0.895, -9.752], [-1.544, 4.439, -9.752], [-3.076, 1.774, -7.881], [-1.538, -0.89, -7.881], [-4.614, 4.438, -7.879], [-6.151, 1.774, -7.88], [-6.152, -3.554, -7.88], [-4.614, -0.891, -7.88], [-1.538, 4.438, -7.88], [-1.538, 0.886, -7.237], [-4.613, 0.886, -7.237], [-1.538, 6.214, -7.237], [-6.151, 3.55, -7.237], [-3.076, 3.549, -7.237], [-3.075, -1.778, -7.236], [-6.152, -1.778, -7.237], [-1.537, 0.887, -5.353], [-3.076, 3.55, -5.353], [-6.152, -1.776, -5.353], [-1.538, 6.215, -5.353], [-3.077, -1.776, -5.353], [-4.614, 0.888, -5.353], [-6.151, 3.552, -5.353], [-6.151, -3.553, -4.721], [-1.539, 4.439, -4.721], [-4.614, -0.888, -4.721], [-6.152, 1.775, -4.721], [-1.538, -0.889, -4.721], [-3.076, 1.774, -4.721], [-4.613, 4.439, -4.721], [-6.152, -3.552, -2.836], [-1.538, 4.44, -2.836], [-4.614, -0.888, -2.836], [-6.152, 1.776, -2.836], [-1.538, -0.888, -2.836], [-3.076, 1.776, -2.836], [-4.614, 4.44, -2.836], [-4.614, -2.664, -2.205], [-6.152, 0.0, -2.205], [-3.076, 0.0, -2.205], [-4.614, 2.664, -2.205], [0.0, 0.0, -2.205], [-1.538, 2.664, -2.205], [-3.076, 5.327, -2.205], [-4.614, -2.664, -0.312], [-6.152, 0.0, -0.312], [-3.076, 0.0, -0.312], [-4.614, 2.664, -0.312], [0.0, 0.0, -0.312], [-1.538, 2.664, -0.312], [-3.076, 5.327, -0.312], [-6.152, -3.552, 0.312], [-1.538, 4.44, 0.312], [-4.614, -0.888, 0.312], [-6.152, 1.776, 0.312], [-1.538, -0.888, 0.312], [-3.076, 1.776, 0.312], [-4.614, 4.44, 0.312], [-6.152, -3.552, 2.199], [-1.538, 4.44, 2.199], [-4.614, -0.888, 2.199], [-6.152, 1.776, 2.199], [-1.538, -0.888, 2.199], [-3.076, 1.776, 2.199], [-4.614, 4.44, 2.199], [-1.538, 0.888, 2.83], [-3.076, 3.552, 2.83], [-6.152, -1.776, 2.83], [-1.538, 6.215, 2.83], [-3.076, -1.776, 2.83], [-4.614, 0.888, 2.83], [-6.152, 3.552, 2.83], [-1.536, 0.889, 4.73], [-3.075, 3.552, 4.729], [-6.151, -1.775, 4.729], [-1.537, 6.216, 4.729], [-3.075, -1.775, 4.73], [-4.613, 0.889, 4.729], [-6.15, 3.552, 4.73], [-6.15, -3.551, 5.347], [-1.537, 4.44, 5.346], [-4.613, -0.887, 5.346], [-6.151, 1.776, 5.346], [-1.537, -0.887, 5.346], [-3.075, 1.776, 5.346], [-4.612, 4.44, 5.346], [-1.537, -0.887, 7.247], [-3.074, 1.777, 7.246], [-4.612, -0.887, 7.246], [-1.536, 4.441, 7.246], [-6.15, 1.777, 7.246], [-6.151, -3.551, 7.247], [-4.613, 4.44, 7.246], [-6.15, 0.001, 7.863], [-3.075, 5.328, 7.863], [-1.536, 2.666, 7.864], [-7.689, 2.664, 7.864], [-4.612, 2.664, 7.864], [-3.075, 0.002, 7.865], [-4.613, -2.662, 7.864], [-6.152, 0.001, 9.774], [-4.615, 2.662, 9.773], [-1.541, 7.994, 9.774], [-1.539, 2.665, 9.775], [-3.075, 0.001, 9.774], [-3.075, 5.328, 9.774], [-4.611, -2.661, 9.773], [-6.15, -3.547, 10.423], [-4.611, 4.436, 10.423], [-6.156, 1.776, 10.425], [-1.537, 4.441, 10.424], [-4.612, -0.884, 10.427], [-3.076, 1.775, 10.43], [-1.54, -0.888, 10.429], [-4.555, -2.655, 12.616], [-0.044, 0.046, 12.636], [-4.644, 2.604, 12.642], [-1.522, 2.678, 12.668], [-3.061, 5.286, 12.671], [-6.154, 0.014, 12.678], [-3.057, -0.004, 12.688], [-1.384, 4.428, 15.348], [-4.654, 0.268, 15.385], [-1.804, 1.339, 15.389], [-2.286, -1.631, 15.4], [-7.02, 2.106, 15.448], [-4.199, 3.36, 15.474], [-5.168, -2.818, 15.507], [-4.887, 4.948, 18.09], [-2.035, 6.076, 18.053], [-2.911, -0.005, 18.058], [-5.314, 1.902, 18.08], [-6.206, -4.206, 18.084], [-2.452, 3.034, 18.056], [-5.768, -1.133, 18.061], [-4.226, 3.29, 20.709], [-1.373, 4.432, 20.696], [-2.244, -1.652, 20.706], [-4.661, 0.244, 20.702], [-7.079, 2.143, 20.706], [-1.811, 1.39, 20.7], [-5.105, -2.798, 20.698], [-4.879, 4.955, 23.331], [-2.023, 6.077, 23.353], [-2.893, 0.004, 23.35], [-5.317, 1.885, 23.352], [-6.188, -4.201, 23.319], [-2.479, 3.04, 23.344], [-5.769, -1.152, 23.322]]}, "structure_relaxed_in_r2scan": {"lattice_angstrom": [[-1.538, 7.991, 0.0], [-6.152, -5.327, 0.0], [1.181, -2.889, 40.709]], "species": ["Mg", "Mg", "Mg", "Mg", "Mg", "Mg", "Mg", "Mg", "Mg", "Mg", "Mg", "Mg", "Mg", "Mg", "C", "C", "C", "C", "C", "C", "C", "Si", "Si", "Si", "Si", "Si", "Si", "Si", "C", "C", "C", "C", "C", "C", "C", "Si", "Si", "Si", "Si", "Si", "Si", "Si", "C", "C", "C", "C", "C", "C", "C", "Si", "Si", "Si", "Si", "Si", "Si", "Si", "C", "C", "C", "C", "C", "C", "C", "Si", "Si", "Si", "Si", "Si", "Si", "Si", "C", "C", "C", "C", "C", "C", "C", "Si", "Si", "Si", "Si", "Si", "Si", "Si", "C", "C", "C", "C", "C", "C", "C", "Si", "Si", "Si", "Si", "Si", "Si", "Si", "C", "C", "C", "C", "C", "C", "C", "Si", "Si", "Si", "Si", "Si", "Si", "Si", "C", "C", "C", "C", "C", "C", "C", "Si", "Si", "Si", "Si", "Si", "Si", "Si", "C", "C", "C", "C", "C", "C", "C", "Si", "Si", "Si", "Si", "Si", "Si", "Si", "Mg", "Mg", "Mg", "Mg", "Mg", "Mg", "Mg", "Mg", "Mg", "Mg", "Mg", "Mg", "Mg", "Mg", "Mg", "Mg", "Mg", "Mg", "Mg", "Mg", "Mg", "Mg", "Mg", "Mg", "Mg", "Mg", "Mg", "Mg", "Mg", "Mg", "Mg", "Mg", "Mg", "Mg", "Mg"], "cartesian_positions_angstrom": [[-1.832, 5.589, -14.81], [-5.448, -1.517, -14.791], [-5.157, 1.548, -14.788], [-2.208, 2.587, -14.719], [-6.02, -4.605, -14.71], [-2.664, -0.399, -14.715], [-4.649, 4.514, -14.681], [-1.549, 0.897, -12.081], [-6.115, 3.564, -12.078], [-3.091, -1.815, -12.077], [-3.134, 3.594, -12.077], [-4.584, 0.833, -12.047], [-1.517, 6.279, -12.031], [-6.224, -1.794, -12.034], [-7.687, 2.662, -10.427], [-6.152, -0.001, -10.431], [-3.076, 5.331, -10.428], [-4.615, -2.666, -10.428], [-4.609, 2.664, -10.428], [-3.076, 0.0, -10.429], [-1.536, 2.664, -10.429], [-3.074, 1.779, -9.764], [-1.54, -0.887, -9.763], [-6.149, -3.555, -9.763], [-4.613, 4.44, -9.761], [-6.146, 1.778, -9.762], [-4.614, -0.893, -9.762], [-1.542, 4.442, -9.761], [-3.073, 1.776, -7.878], [-1.538, -0.887, -7.877], [-4.612, 4.439, -7.875], [-6.149, 1.775, -7.877], [-6.15, -3.554, -7.877], [-4.612, -0.888, -7.877], [-1.536, 4.439, -7.876], [-1.537, 0.888, -7.242], [-4.611, 0.888, -7.243], [-1.537, 6.216, -7.243], [-6.15, 3.551, -7.242], [-3.074, 3.552, -7.242], [-3.074, -1.776, -7.242], [-6.15, -1.777, -7.243], [-1.537, 0.888, -5.35], [-3.074, 3.552, -5.35], [-6.151, -1.777, -5.351], [-1.538, 6.216, -5.351], [-3.075, -1.776, -5.35], [-4.612, 0.888, -5.351], [-6.15, 3.551, -5.35], [-6.15, -3.552, -4.723], [-1.537, 4.44, -4.723], [-4.613, -0.888, -4.723], [-6.151, 1.775, -4.723], [-1.538, -0.888, -4.723], [-3.074, 1.776, -4.723], [-4.613, 4.439, -4.723], [-6.152, -3.552, -2.836], [-1.538, 4.44, -2.836], [-4.614, -0.888, -2.836], [-6.152, 1.776, -2.836], [-1.538, -0.888, -2.836], [-3.076, 1.776, -2.836], [-4.614, 4.44, -2.836], [-4.614, -2.664, -2.205], [-6.152, 0.0, -2.205], [-3.076, 0.0, -2.205], [-4.614, 2.664, -2.205], [0.0, 0.0, -2.205], [-1.538, 2.664, -2.205], [-3.076, 5.327, -2.205], [-4.614, -2.664, -0.312], [-6.152, 0.0, -0.312], [-3.076, 0.0, -0.312], [-4.614, 2.664, -0.312], [0.0, 0.0, -0.312], [-1.538, 2.664, -0.312], [-3.076, 5.327, -0.312], [-6.152, -3.552, 0.312], [-1.538, 4.44, 0.312], [-4.614, -0.888, 0.312], [-6.152, 1.776, 0.312], [-1.538, -0.888, 0.312], [-3.076, 1.776, 0.312], [-4.614, 4.44, 0.312], [-6.152, -3.552, 2.199], [-1.538, 4.44, 2.199], [-4.614, -0.888, 2.199], [-6.152, 1.776, 2.199], [-1.538, -0.888, 2.199], [-3.076, 1.776, 2.199], [-4.614, 4.44, 2.199], [-1.538, 0.888, 2.83], [-3.076, 3.552, 2.83], [-6.152, -1.776, 2.83], [-1.538, 6.215, 2.83], [-3.076, -1.776, 2.83], [-4.614, 0.888, 2.83], [-6.152, 3.552, 2.83], [-1.538, 0.888, 4.724], [-3.076, 3.551, 4.725], [-6.151, -1.775, 4.724], [-1.539, 6.215, 4.725], [-3.076, -1.776, 4.724], [-4.614, 0.888, 4.724], [-6.152, 3.552, 4.724], [-6.152, -3.551, 5.348], [-1.538, 4.439, 5.349], [-4.613, -0.888, 5.349], [-6.152, 1.775, 5.348], [-1.538, -0.887, 5.349], [-3.076, 1.775, 5.349], [-4.614, 4.44, 5.348], [-1.538, -0.887, 7.24], [-3.076, 1.774, 7.241], [-4.613, -0.888, 7.241], [-1.537, 4.439, 7.241], [-6.15, 1.775, 7.239], [-6.151, -3.552, 7.239], [-4.613, 4.44, 7.238], [-6.15, -0.001, 7.868], [-3.076, 5.328, 7.866], [-1.538, 2.662, 7.869], [-7.688, 2.663, 7.866], [-4.612, 2.664, 7.867], [-3.075, -0.001, 7.874], [-4.613, -2.665, 7.868], [-6.152, -0.003, 9.772], [-4.612, 2.664, 9.767], [-1.535, 7.986, 9.765], [-1.538, 2.659, 9.774], [-3.076, -0.004, 9.78], [-3.076, 5.327, 9.766], [-4.615, -2.668, 9.768], [-6.151, -3.559, 10.416], [-4.613, 4.438, 10.417], [-6.15, 1.774, 10.413], [-1.543, 4.437, 10.411], [-4.617, -0.895, 10.428], [-3.08, 1.773, 10.428], [-1.533, -0.892, 10.427], [-4.538, -2.631, 12.669], [-0.078, 0.09, 12.697], [-4.679, 2.583, 12.694], [-1.542, 2.691, 12.723], [-3.094, 5.293, 12.724], [-6.166, 0.012, 12.733], [-3.07, -0.005, 12.757], [-1.385, 4.428, 15.36], [-4.688, 0.266, 15.393], [-1.805, 1.319, 15.389], [-2.328, -1.641, 15.395], [-7.038, 2.11, 15.442], [-4.199, 3.359, 15.452], [-5.188, -2.82, 15.493], [-4.876, 4.932, 18.063], [-2.035, 6.064, 18.035], [-2.909, -0.017, 18.046], [-5.312, 1.893, 18.065], [-6.21, -4.215, 18.058], [-2.448, 3.019, 18.032], [-5.756, -1.14, 18.045], [-4.24, 3.296, 20.694], [-1.384, 4.433, 20.68], [-2.255, -1.648, 20.685], [-4.676, 0.249, 20.696], [-7.089, 2.145, 20.692], [-1.822, 1.393, 20.681], [-5.117, -2.792, 20.679], [-4.854, 4.969, 23.306], [-2.002, 6.084, 23.336], [-2.862, 0.013, 23.343], [-5.29, 1.897, 23.348], [-6.157, -4.196, 23.307], [-2.45, 3.043, 23.334], [-5.756, -1.138, 23.313]]}}], "run_times": ["structure search with the learned potential PET-MAD, 3 runs (72 to 175 atoms): 388 to 956 s each on 16 vCPUs (AMD EPYC).", "r²SCAN relaxation in our DFT code, 3 runs (72 to 175 atoms): 78 to 176 s each on 16 vCPUs (AMD EPYC).", "r²SCAN single point in our DFT code (92 atoms): 174 s on 16 vCPUs (AMD EPYC).", "r²SCAN single point in our DFT code, 2 runs (72 to 175 atoms): 100 to 172 s each on 16 vCPUs (Intel Xeon)."]}